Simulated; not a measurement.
{"series": "The residual resistivity of amorphous Ti–Si–O with Ti:Si about 3:2", "what_changes": "the share of O", "about": "These values are gathered from the members' own records, and the series may have further members that aren't given here. A pair of members is compared in the methods that have both. The methods disagree on it if two put it in opposite orders, each by more than any stated margin, and it's otherwise too close to tell if one is within that margin. Signs are counted likewise. A percentage is null where the mean size is within the margin. Agreement between methods doesn't show that they're right.", "quantities": [{"quantity": "the residual resistivity, in µΩ·cm", "methods_and_checks": ["The Kubo–Greenwood formula on plane-wave DFT in VASP, with our own extrapolation from an added scattering rate η to none, in three glasses of about 140 atoms that a learned potential quenched, with their atoms at rest after relaxations by a learned potential and then PBEsol. The cells' scatter leaves a value unsure by several per cent or more, in all the methods alike, so close members' order is unsure. We haven't tested the size of the glass's cell, or the speed of its quench. This method missed its lab check on glasses. r²SCAN (or PBEsol, for one with moments) was off by a factor of 1.5 on average, where our limit for passing is 1.35, against the measured resistivities of 14 amorphous alloys of transition metals with Si, Al or N. It was too low for 12 of them, and sevenfold too low for the richest in Si. It also put two of Ti with Si in the wrong order, among three pairs that differ only in composition. All were of two elements, only one had N, and none had Cu, Ru, Rh, Ir, B, C, O or two transition metals."], "members": [{"member": "10.0 at.% O", "r²SCAN": 214.0, "PBEsol": 206.0, "LDA": 205.0}, {"member": "25.0 at.% O", "r²SCAN": 246.0, "PBEsol": 233.0, "LDA": 232.0}, {"member": "40.0 at.% O", "note": "Above about 300 µΩ·cm, localisation and the functionals' too small gaps matter, so the true value may be far higher. In our lab check, glasses with 65% of Si or more came out too low, by up to sevenfold. Its elements have begun to part, on the scale of the whole cell, so the value may depend on the cell's size.", "r²SCAN": 386.0, "PBEsol": 355.0, "LDA": 351.0}], "agreement": {"margin": 10.0, "all methods": {"on_each_member's_sign": {"agree": 3, "disagree": 0}, "on_each_pair's_order": {"agree": 3, "disagree": 0}}, "PBEsol against r²SCAN": {"on_each_member's_sign": {"agree": 3, "disagree": 0}, "on_each_pair's_order": {"agree": 3, "disagree": 0}, "mean_difference": -17.3, "mean_absolute_difference_as_percent_of_the_mean_size": 6.1, "mean_absolute_difference_in_changes_between_members_as_percent_of_their_mean_size": 13.4}, "LDA against r²SCAN": {"on_each_member's_sign": {"agree": 3, "disagree": 0}, "on_each_pair's_order": {"agree": 3, "disagree": 0}, "mean_difference": -19.3, "mean_absolute_difference_as_percent_of_the_mean_size": 6.9, "mean_absolute_difference_in_changes_between_members_as_percent_of_their_mean_size": 15.1}}}]}